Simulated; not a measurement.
{"formula": "AgNiGaF6", "space_group": "P-31c", "property": "lattice thermal conductivity", "of": {"temperature_K": 600}, "method": {"name": "the phonons' Boltzmann equation with three-phonon, four-phonon and isotope scattering but none by spins, and wave-like tunnelling between branches, on forces from r²SCAN+U", "program": "The DFT code, phono3py 4.13 and FourPhonon 1.3, with our own scripts for the force constants", "known_error": "In our test of r²SCAN near 300 K on 7 crystals with such strongly damped phonons, it was typically a factor of 1.4 from the measured value, and mostly too low. None of those was a metal or a magnet, or held hydrogen."}, "notes": ["The crystal is taken as perfectly ordered, and any mixing of its elements on one kind of site, as in a solid solution, would usually lower the conductivity, and greatly if their masses differ widely.", "The conductivity is a mean over directions, for the perfect lattice as it is at 0 K, whether or not that survives to this temperature.", "The force constants were fitted to the forces in 78 randomly displaced supercells, with Born charges found by perturbation theory with PBEsol+U, on the crystal as relaxed in that, with a U of 6.2 eV on Ni.", "The forces are those of the ferromagnetic state that was calculated, at 0 K. Heat that the spins carry is left out, and so is their scattering of phonons. That scattering would lower the lattice's part, above all where the spins are disordered. In our test at 300 K, MnF₂, MnO and MnTe, and NiO and Fe₂O₃ with a U, came out at 0.7 to 1.4 times their measured conductivities, but Cr₂O₃ at 3.4 times.", "The strongest bonds set the cubic forces' share, which says little of a loosely held atom.", "The carriers' medians are weighted by the heat that each mode carries, and that of the free path needn't be the product of the other two. These medians follow whichever modes still carry the heat, so more scattering can raise them.", "The carriers' speed along a direction is only its part that way, and the figures that name no direction are of the mean.", "Branches are counted from the lowest at each wavevector.", "The phonons' mesh has 405 wavevectors, and a listed mode's share of the heat is that of all its equivalent wavevectors together. The modes nearest Γ also stand for the longer waves that the mesh misses, so their shares, and those of the lowest frequencies, depend on the mesh. The four-phonon rates are sampled at random, so the lifetime and share of a mode that is scattered mostly that way can be far off.", "Tunnelling between branches is in the conductivity, and is left out of the shares of the heat and of the medians.", "The heat capacity and the diffusivity too are the vibrations' alone.", "Wavevectors q are in the reciprocal axes of the conventional cell.", "The remaining notes are on the crystal's structure and ground state.", "In our tests on five chlorides and bromides, the gap in r²SCAN with a U was up to 1.5 eV too narrow. We have tested no fluoride, whose gap may be several eV too narrow.", "r²SCAN+U can choose the wrong magnetic order, or give one to a crystal that really has none."], "caution": "Some of these results are doubtful; see the notes after them.", "structure": {"cell": {"a": 5.203, "c": 10.364}, "sites": [["Ag", "2b", 0, 0, 0], ["Ni", "2c", "1/3", "2/3", 0.25], ["Ga", "2d", "2/3", "1/3", 0.25], ["F", "12i", 0.0159, 0.3779, 0.6484]], "relaxed_in": "r²SCAN+U (U = 2.4 eV on Ni)", "starting_structure": "a calculated one from the Alexandria database"}, "values": {"conductivity_W_per_m_K": 1.2, "conductivity_by_axis_W_per_m_K": {"a": 1.5, "b": 1.5, "c": 0.65}, "isotopically_pure_conductivity_W_per_m_K": 1.2, "conductivity_in_100_nm_grains_W_per_m_K": 1.2, "conductivity_by_axis_within_one_100_nm_grain_W_per_m_K": {"a": 1.4, "b": 1.4, "c": 0.62}, "frequency_below_which_heat_is_carried_in_100_nm_grains_cm-1": {"50%": 54, "90%": 230}, "percent_of_heat_by_the_lowest_three_branches_in_100_nm_grains": 44, "lattice_thermal_diffusivity_mm2_per_s": 0.41, "isochoric_heat_capacity_MJ_per_m3_K": 2.93, "heat_carriers": {"median_free_path_nm": 3.0, "median_speed_km_per_s": 1.8, "median_lifetime_ps": 1.7, "percent_of_heat_capacity_that_carries_half_the_heat": 2.3}, "heat_carriers_along_the_best_direction": {"median_speed_km_per_s": 1.5, "median_lifetime_ps": 1.6, "percent_of_heat_capacity_that_carries_half_the_heat": 1.6}, "heat_carriers_along_the_worst_direction": {"median_speed_km_per_s": 1.2, "median_lifetime_ps": 2.0, "percent_of_heat_capacity_that_carries_half_the_heat": 0.75}, "frequency_below_which_heat_is_carried_cm-1": {"50%": 53, "90%": 229}, "percent_of_heat_by_frequency_cm-1": {"0 to 50": 47, "50 to 100": 25, "100 to 150": 7, "150 to 200": 4, "200 to 250": 9, "250 to 300": 2, "300 to 350": 1, "350 to 400": 2, "over 400": 4}, "percent_of_heat_by_branch": {"1": 13, "2": 19, "3": 14, "4": 13, "5": 6, "6": 3, "7 to 54": 31}, "modes_that_carry_the_most_heat": [{"branch": 4, "at": "q = (1/9, 0, 1/5)", "equivalent_wavevectors": 12, "frequency_cm-1": 45, "speed_km_per_s": 4.3, "lifetime_ps": 2.6, "percent_of_heat": 5.0}, {"branch": 3, "at": "q = (1/9, 0, 0)", "equivalent_wavevectors": 6, "frequency_cm-1": 40, "speed_km_per_s": 4.7, "lifetime_ps": 3.4, "percent_of_heat": 4.8}, {"branch": 2, "at": "q = (1/9, 0, 1/5)", "equivalent_wavevectors": 12, "frequency_cm-1": 22, "speed_km_per_s": 2.3, "lifetime_ps": 7.7, "percent_of_heat": 4.3}, {"branch": 2, "at": "q = (1/9, 0, 0)", "equivalent_wavevectors": 6, "frequency_cm-1": 20, "speed_km_per_s": 2.4, "lifetime_ps": 7.8, "percent_of_heat": 3.0}, {"branch": 1, "at": "q = (1/9, 0, 1/5)", "equivalent_wavevectors": 12, "frequency_cm-1": 19, "speed_km_per_s": 1.8, "lifetime_ps": 8.6, "percent_of_heat": 3.0}, {"branch": 5, "at": "q = (1/9, 0, 2/5)", "equivalent_wavevectors": 12, "frequency_cm-1": 54, "speed_km_per_s": 3.4, "lifetime_ps": 2.0, "percent_of_heat": 2.0}, {"branch": 3, "at": "q = (0, 0, 1/5)", "equivalent_wavevectors": 2, "frequency_cm-1": 21, "speed_km_per_s": 3.2, "lifetime_ps": 9.8, "percent_of_heat": 1.8}, {"branch": 2, "at": "q = (2/9, −1/9, 1/5)", "equivalent_wavevectors": 6, "frequency_cm-1": 31, "speed_km_per_s": 2.0, "lifetime_ps": 9.5, "percent_of_heat": 1.7}], "heat_capacity_weighted_anharmonic_linewidth_percent_of_frequency": 7.3, "that_linewidth_without_four_phonon_scattering_percent": 4.8, "cubic_forces_at_classical_thermal_displacements_percent_of_harmonic": 28, "four_phonon_percent_of_heat_carrying_phonons_scattering": 26, "tunnelling_percent_of_conductivity": 39}, "ground_state": {"method": "r²SCAN+U", "program": "dft", "energy_above_hull_meV_per_atom": 24, "magnetic_order": "ferromagnetic", "kind_of_order_is_decided_in_this_method": false}, "notes_on_the_results": {"notes": ["The conductivity would be 25% higher without four-phonon scattering, and unchanged in the relaxation-time approximation.", "Our own correction for the longest sound waves, which phono3py's mesh samples poorly, gives 6% of the conductivity.", "The grains' walls are taken to scatter every phonon. The conductivity in grains includes 0.47 W/(m K) of tunnelling, which was calculated again with the walls' scattering added to the modes' widths. The values by axis within one grain include tunnelling.", "Tunnelling isn't calculated again for the mean values without four-phonon scattering and with one isotope of each element, but is held at 0.47 W/(m K).", "By the fitted force constants, the lowest optical mode at Γ is 48 cm⁻¹, moving the atoms mostly perpendicular to c, with 48% of its kinetic energy on F, 28% on Ga and 24% on Ni; and the lowest mode of the waves that double the cell, at A, is 29 cm⁻¹, moving the atoms mostly perpendicular to c, with 35% of its kinetic energy on F, 26% on Ag, 21% on Ga and 18% on Ni. Under 40 cm⁻¹ the fit can be off by tens of cm⁻¹, and can hide a weak instability. A mode can be low because its atoms are heavy, so these shares needn't show which atom is held most loosely.", "At 600 K its phonons are strongly damped. Heat then also shifts their frequencies, which is left out, and can change the value by a third or more.", "A separate calculation of its harmonic spectrum, by frozen waves, found no imaginary mode at its own wavevectors.", "The remaining notes are on the crystal's structure and ground state.", "The magnetic order is undecided, since the lowest states are too close to rank with confidence."]}, "run_times": {"this_property": ["Drawing of randomly displaced supercells: 2 s on 4 vCPUs (AMD EPYC).", "r²SCAN+U single point, 82 runs (spin-polarised): from 15 s (54 atoms, 2×2×2 k-mesh) to 60 s (90 atoms, 2×2×2 k-mesh) on 16 vCPUs, summing to 43 min.", "PBEsol+U single point, 2 runs (18 atoms, spin-polarised): 13 s (48 k-points) and 26 s (196 k-points) on 4 vCPUs (AMD EPYC).", "PBEsol+U relaxation (18 atoms, 48 k-points, spin-polarised, 5 steps): 17 s on 4 vCPUs (AMD EPYC).", "PBEsol+U single point with band energies, 2 runs (18 atoms, 196 k-points, spin-polarised): 10 s (bands at 35 k-points) and 10 s (bands at 27 k-points) on 16 vCPUs (AMD EPYC).", "PBEsol+U DFPT permittivity and Born charges with their ground state (18 atoms, 75 k-points, further k-points of its own for the field's response, spin-polarised): 36 s on 16 vCPUs (AMD EPYC).", "phono3py and FourPhonon, phonon Boltzmann transport with three-phonon scattering and randomly sampled four-phonon processes, after a fit of force constants to given forces (18 atoms, 405 three-phonon q-points): 3.7 min on 16 vCPUs (AMD EPYC).", "Together these used 13 vCPU-hours."]}}